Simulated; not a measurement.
{"formula": "InGaF4", "space_group": "C2/c", "property": "band gap", "method": {"name": "HSE06, without phonons or spin–orbit coupling, but for the values that name the coupling", "program": "dft", "known_error": "In our tests on 31 oxides and halides of Zn, Cd, Ga, In, Ge, Sn or Sb, HSE06's gap was nearly always narrower than the measured one, by 0.55 eV on average."}, "notes": ["HSE06's band edges were sought on its k-mesh, at points where the ground state's bands lie at or near their edges, and where its own levels pointed to a narrower gap. So a place that symmetry doesn't fix is usually taken from those bands, and is only rough.", "Coordinates of k are in the reciprocal axes of the conventional cell."], "structure": {"cell": {"a": 7.802, "b": 10.678, "c": 4.916, "beta": 113.86}, "sites": [["In", "4e", 0, 0.1474, 0.25], ["Ga", "4e", 0, 0.5815, 0.25], ["F", "8f", 0.1476, 0.2995, 0.6795], ["F", "8f", 0.1454, 0.448, 0.1632]], "relaxed_in": "r²SCAN", "starting_structure": "a calculated one from the Alexandria database"}, "values": {"band_gap_eV": 3.54, "gap_type": "indirect", "valence_top_at": "Γ", "conduction_bottom_at": "near k = (0.49, 0, 0.04)", "least_direct_gap_eV": 3.89, "least_direct_gap_at": "near k = (0.36, 0, 0.02)", "band_gap_with_spin_orbit_eV": 3.52}, "ground_state": {"method": "r²SCAN", "program": "dft", "energy_above_hull_meV_per_atom": 31, "band_gap_eV": 2.95, "magnetic_order": "none"}, "notes_on_the_results": {"notes": ["The gap with spin–orbit coupling is HSE06's, less the 0.02 eV that the coupling takes from the gap in r²SCAN on this structure.", "The remaining notes are on the crystal's structure and ground state.", "Another structure of this formula, one from OQMD in space group C2/c too but with its atoms arranged differently, lies 31 meV per atom below the crystal."]}, "run_times": {"this_property": ["HSE06 single point with band energies (12 atoms, 75 k-points, bands at 5 k-points): 22 s on 16 vCPUs (AMD EPYC).", "r²SCAN+SOC single point with band energies (12 atoms, 60 k-points, with a search for the band edges over many further k-points): 15 s on 16 vCPUs (AMD EPYC).", "Together these used 9.9 vCPU-minutes.", "Of these, the runs added for a study of the band edges with spin–orbit coupling (methods run: r²SCAN+SOC) used 4.0 vCPU-minutes.", "A calculation may also rest on runs that weren't added for it."]}}